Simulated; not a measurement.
{"series": "cyclo[CH(SiCl3)CHCHCHCH]* → (Cp)* + SiCl3* (Cp is cyclopentadienyl, C5H5), on the clean faces of conductors", "what_changes": "the face", "about": "These values are gathered from the members' own records, and the series may have further members that aren't given here. A pair of members is compared in the methods that have both. The methods disagree on it if two put it in opposite orders, each by more than any stated margin, and it's otherwise too close to tell if one is within that margin. Signs are counted likewise. A percentage is null where the mean size is within the margin. Agreement between methods doesn't show that they're right.", "quantities": [{"quantity": "the reaction's energy, in eV", "methods_and_checks": ["Plane-wave PAW DFT. rev-vdW-DF2 made the structures and vibrations, from starts that learned potentials proposed, and r²SCAN+rVV10, optB88-vdW and RPBE are single points on those structures. optB88-vdW is close kin to rev-vdW-DF2, so their agreement shows little, and RPBE has no dispersion, so it binds large fragments too weakly. A star marks what is adsorbed. Each fragment is alone in its cell on a clean face, where a film that grows is crowded and rough. Energies are electronic, with no zero-point energy unless they say so. Against 9 binding energies of H, O and small molecules on Ru, Rh and Ir, derived from measurements, the mean absolute error was 0.33 eV (29% of the mean size) in rev-vdW-DF2, 0.49 (43%) in r²SCAN+rVV10, 0.33 (29%) in optB88-vdW and 0.29 (25%) in RPBE. In rev-vdW-DF2, all of them were too strong. RPBE's error is mostly that of NH₃ and two alkanes, which it binds too weakly or not at all. In rev-vdW-DF2, 7 differences between them of over 0.2 eV (0.61 on average) were 25% off, and 100% had the right sign. So rev-vdW-DF2 missed our pass mark (0.2 eV and 25%, with differences under 50% off and 85% right in sign). Trends between faces are barely tested. No measured case had a halogen, a precursor or a large ligand, or was on Mo or a compound."], "members": [{"member": "C49-TiSi₂(021)", "note": "cyclo[CH(SiCl3)CHCHCHCH]* is taken as it lands from the gas, with no full bond from its Si to the slab. A form with one may be much lower, and may be the one in which it lands on another face.", "rev-vdW-DF2": -0.17, "r²SCAN+rVV10": -0.14, "optB88-vdW": -0.18, "RPBE": -0.1}, {"member": "C54-TiSi₂(111)", "note": "cyclo[CH(SiCl3)CHCHCHCH]* is taken as it lands from the gas, with no full bond from its Si to the slab. A form with one may be much lower, and may be the one in which it lands on another face. (Cp)* moves an atom of the slab by 1.39 Å, so it doesn't simply lie on the face as that was cut.", "rev-vdW-DF2": -0.62, "r²SCAN+rVV10": -0.51, "optB88-vdW": -0.62, "RPBE": -0.4}, {"member": "C54-TiSi₂(131)", "note": "cyclo[CH(SiCl3)CHCHCHCH]* is taken as it lands from the gas, with no full bond from its Si to the slab. A form with one may be much lower, and may be the one in which it lands on another face.", "rev-vdW-DF2": -2.2, "r²SCAN+rVV10": -2.11, "optB88-vdW": -2.16, "RPBE": -2.03}, {"member": "CoSi(100)", "note": "cyclo[CH(SiCl3)CHCHCHCH]* is taken as it lands from the gas, with no full bond from its Si to the slab. A form with one may be much lower, and may be the one in which it lands on another face.", "rev-vdW-DF2": -0.92, "r²SCAN+rVV10": -0.89, "optB88-vdW": -0.9, "RPBE": -0.8}, {"member": "CoSi₂(110)", "note": "cyclo[CH(SiCl3)CHCHCHCH]* is taken as it lands from the gas, with no full bond from its Si to the slab. A form with one may be much lower, and may be the one in which it lands on another face.", "rev-vdW-DF2": -0.45, "r²SCAN+rVV10": -0.49, "optB88-vdW": -0.39, "RPBE": -0.28}, {"member": "CoSi₂(111)", "note": "cyclo[CH(SiCl3)CHCHCHCH]* is taken as it lands from the gas, with no full bond from its Si to the slab. A form with one may be much lower, and may be the one in which it lands on another face.", "rev-vdW-DF2": -0.75, "r²SCAN+rVV10": -0.98, "optB88-vdW": -0.54, "RPBE": -0.25}, {"member": "CsCl-type RuSi(110)", "note": "cyclo[CH(SiCl3)CHCHCHCH]* is taken as it lands from the gas, with no full bond from its Si to the slab. A form with one may be much lower, and may be the one in which it lands on another face.", "rev-vdW-DF2": -0.78, "r²SCAN+rVV10": -0.79, "optB88-vdW": -0.73, "RPBE": -0.32}, {"member": "HfSi(210)", "note": "cyclo[CH(SiCl3)CHCHCHCH]* is taken as it lands from the gas, with no full bond from its Si to the slab. A form with one may be much lower, and may be the one in which it lands on another face.", "rev-vdW-DF2": -2.14, "r²SCAN+rVV10": -2.04, "optB88-vdW": -2.1, "RPBE": -1.83}, {"member": "IrSi(011)", "note": "cyclo[CH(SiCl3)CHCHCHCH]* is taken as it lands from the gas, with no full bond from its Si to the slab. A form with one may be much lower, and may be the one in which it lands on another face.", "rev-vdW-DF2": -0.64, "r²SCAN+rVV10": -0.7, "optB88-vdW": -0.61, "RPBE": -0.3}, {"member": "MnP-type RhSi(011)", "note": "cyclo[CH(SiCl3)CHCHCHCH]* is taken as it lands from the gas, with no full bond from its Si to the slab. A form with one may be much lower, and may be the one in which it lands on another face.", "rev-vdW-DF2": -0.32, "r²SCAN+rVV10": -0.27, "optB88-vdW": -0.31, "RPBE": 0.12}, {"member": "Mo₃Si(110)", "note": "cyclo[CH(SiCl3)CHCHCHCH]* is taken as it lands from the gas, with no full bond from its Si to the slab. A form with one may be much lower, and may be the one in which it lands on another face.", "rev-vdW-DF2": -1.17, "r²SCAN+rVV10": -1.1, "optB88-vdW": -1.12, "RPBE": -0.92}, {"member": "Mo₅Si₃(110)", "note": "cyclo[CH(SiCl3)CHCHCHCH]* is taken as it lands from the gas, with no full bond from its Si to the slab. A form with one may be much lower, and may be the one in which it lands on another face.", "rev-vdW-DF2": -0.11, "r²SCAN+rVV10": 0.03, "optB88-vdW": -0.1, "RPBE": 0.25}, {"member": "NbSi₂(10-12)", "note": "cyclo[CH(SiCl3)CHCHCHCH]* is taken as it lands from the gas, with no full bond from its Si to the slab. A form with one may be much lower, and may be the one in which it lands on another face.", "rev-vdW-DF2": -0.27, "r²SCAN+rVV10": -0.1, "optB88-vdW": -0.21, "RPBE": -0.03}, {"member": "NiSi(010)", "note": "cyclo[CH(SiCl3)CHCHCHCH]* is taken as it lands from the gas, with no full bond from its Si to the slab. A form with one may be much lower, and may be the one in which it lands on another face.", "rev-vdW-DF2": -0.43, "r²SCAN+rVV10": -0.54, "optB88-vdW": -0.37, "RPBE": -0.2}, {"member": "NiSi(111)", "note": "cyclo[CH(SiCl3)CHCHCHCH]* is taken as it lands from the gas, with no full bond from its Si to the slab. A form with one may be much lower, and may be the one in which it lands on another face.", "rev-vdW-DF2": -0.76, "r²SCAN+rVV10": -0.78, "optB88-vdW": -0.78, "RPBE": -0.57}, {"member": "NiSi₂(111)", "note": "cyclo[CH(SiCl3)CHCHCHCH]* is taken as it lands from the gas, with no full bond from its Si to the slab. A form with one may be much lower, and may be the one in which it lands on another face.", "rev-vdW-DF2": -0.08, "r²SCAN+rVV10": -0.07, "optB88-vdW": -0.13, "RPBE": -0.12}, {"member": "PtSi(011)", "note": "cyclo[CH(SiCl3)CHCHCHCH]* is taken as it lands from the gas, with no full bond from its Si to the slab. A form with one may be much lower, and may be the one in which it lands on another face.", "rev-vdW-DF2": 0.0, "r²SCAN+rVV10": -0.05, "optB88-vdW": 0.07, "RPBE": 0.05}, {"member": "ScSi(010)", "note": "cyclo[CH(SiCl3)CHCHCHCH]* is taken as it lands from the gas, with no full bond from its Si to the slab. A form with one may be much lower, and may be the one in which it lands on another face.", "rev-vdW-DF2": -2.3, "r²SCAN+rVV10": -2.3, "optB88-vdW": -2.35, "RPBE": -2.47}, {"member": "TaSi₂(10-12)", "note": "cyclo[CH(SiCl3)CHCHCHCH]* is taken as it lands from the gas, with no full bond from its Si to the slab. A form with one may be much lower, and may be the one in which it lands on another face.", "rev-vdW-DF2": -0.25, "r²SCAN+rVV10": -0.16, "optB88-vdW": -0.24, "RPBE": -0.12}, {"member": "TiSi(210)", "note": "cyclo[CH(SiCl3)CHCHCHCH]* is taken as it lands from the gas, with no full bond from its Si to the slab. A form with one may be much lower, and may be the one in which it lands on another face.", "rev-vdW-DF2": -1.83, "r²SCAN+rVV10": -1.66, "optB88-vdW": -1.73, "RPBE": -1.37}, {"member": "Ti₅Si₃(0001)", "note": "cyclo[CH(SiCl3)CHCHCHCH]* is taken as it lands from the gas, with no full bond from its Si to the slab. A form with one may be much lower, and may be the one in which it lands on another face. cyclo[CH(SiCl3)CHCHCHCH]* has no spin in r²SCAN+rVV10, which would make the slab a stronger magnet. Its energy includes rev-vdW-DF2's change with spin less the clean slab's, of -0.01 eV. cyclo[CH(SiCl3)CHCHCHCH]* had the program's warning on its electronic state: unconfirmed state. (Cp)* has no spin in r²SCAN+rVV10, which would make the slab a stronger magnet. Its energy includes rev-vdW-DF2's change with spin less the clean slab's, of -0.02 eV. (Cp)* had the program's warning on its electronic state: unconfirmed state. SiCl3* has no spin in r²SCAN+rVV10, which would make the slab a stronger magnet. Its energy includes rev-vdW-DF2's change with spin less the clean slab's, of -0.01 eV. SiCl3* had the program's warning on its electronic state: unconfirmed state.", "rev-vdW-DF2": -2.57, "r²SCAN+rVV10": -2.58, "optB88-vdW": -2.51, "RPBE": -2.1}, {"member": "ZrSi₂(021)", "note": "cyclo[CH(SiCl3)CHCHCHCH]* is taken as it lands from the gas, with no full bond from its Si to the slab. A form with one may be much lower, and may be the one in which it lands on another face.", "rev-vdW-DF2": -0.45, "r²SCAN+rVV10": -0.39, "optB88-vdW": -0.44, "RPBE": -0.34}, {"member": "hexagonal MoSi₂(10-11)", "note": "cyclo[CH(SiCl3)CHCHCHCH]* is taken as it lands from the gas, with no full bond from its Si to the slab. A form with one may be much lower, and may be the one in which it lands on another face.", "rev-vdW-DF2": 0.25, "r²SCAN+rVV10": 0.35, "optB88-vdW": 0.28, "RPBE": 0.46}, {"member": "tetragonal MoSi₂(110)", "note": "cyclo[CH(SiCl3)CHCHCHCH]* is taken as it lands from the gas, with no full bond from its Si to the slab. A form with one may be much lower, and may be the one in which it lands on another face.", "rev-vdW-DF2": -0.78, "r²SCAN+rVV10": -0.54, "optB88-vdW": -0.68, "RPBE": -0.13}, {"member": "tetragonal MoSi₂(112)", "note": "cyclo[CH(SiCl3)CHCHCHCH]* is taken as it lands from the gas, with no full bond from its Si to the slab. A form with one may be much lower, and may be the one in which it lands on another face. (Cp)* moves an atom of the slab by 1.29 Å, so it doesn't simply lie on the face as that was cut.", "rev-vdW-DF2": -0.08, "r²SCAN+rVV10": -0.11, "optB88-vdW": -0.11, "RPBE": -0.16}, {"member": "δ-Ni₂Si(100)", "note": "cyclo[CH(SiCl3)CHCHCHCH]* is taken as it lands from the gas, with no full bond from its Si to the slab. A form with one may be much lower, and may be the one in which it lands on another face.", "rev-vdW-DF2": -0.71, "r²SCAN+rVV10": -0.73, "optB88-vdW": -0.61, "RPBE": -0.35}], "agreement": {"margin": 0.05, "all methods but RPBE": {"on_each_member's_sign": {"agree": 24, "disagree": 0, "too_close_to_tell": 2}, "on_each_pair's_order": {"agree": 286, "disagree": 11, "too_close_to_tell": 28}}, "all methods": {"on_each_member's_sign": {"agree": 22, "disagree": 2, "too_close_to_tell": 2}, "on_each_pair's_order": {"agree": 262, "disagree": 30, "too_close_to_tell": 33}}, "r²SCAN+rVV10 against rev-vdW-DF2": {"on_each_member's_sign": {"agree": 24, "disagree": 0, "too_close_to_tell": 2}, "on_each_pair's_order": {"agree": 290, "disagree": 4, "too_close_to_tell": 31}, "mean_difference": 0.0338, "mean_absolute_difference_as_percent_of_the_mean_size": 9.7, "mean_absolute_difference_in_changes_between_members_as_percent_of_their_mean_size": 13.0}, "optB88-vdW against rev-vdW-DF2": {"on_each_member's_sign": {"agree": 25, "disagree": 0, "too_close_to_tell": 1}, "on_each_pair's_order": {"agree": 302, "disagree": 2, "too_close_to_tell": 21}, "mean_difference": 0.0369, "mean_absolute_difference_as_percent_of_the_mean_size": 6.1, "mean_absolute_difference_in_changes_between_members_as_percent_of_their_mean_size": 7.0}, "RPBE against rev-vdW-DF2": {"on_each_member's_sign": {"agree": 22, "disagree": 2, "too_close_to_tell": 2}, "on_each_pair's_order": {"agree": 267, "disagree": 20, "too_close_to_tell": 38}, "mean_difference": 0.239, "mean_absolute_difference_as_percent_of_the_mean_size": 32.3, "mean_absolute_difference_in_changes_between_members_as_percent_of_their_mean_size": 26.4}}}, {"quantity": "the barrier, as the rise from the reactants to the highest of them, the top and the products, in eV", "methods_and_checks": ["Plane-wave PAW DFT. rev-vdW-DF2 made the structures and vibrations, from starts that learned potentials proposed, and r²SCAN+rVV10, optB88-vdW and RPBE are single points on those structures. optB88-vdW is close kin to rev-vdW-DF2, so their agreement shows little, and RPBE has no dispersion, so it binds large fragments too weakly. A star marks what is adsorbed. Each fragment is alone in its cell on a clean face, where a film that grows is crowded and rough. Energies are electronic, with no zero-point energy unless they say so. Against 15 barriers of small molecules on Ru, Rh, Ir and NiAl, derived from measurements (three are those of functionals that match molecular beams, one of them RPBE), the mean absolute error was 0.41 eV (46% of the mean size) in rev-vdW-DF2, 0.50 (55%) in r²SCAN+rVV10, 0.35 (39%) in optB88-vdW and 0.16 (18%) in RPBE. On average rev-vdW-DF2 put the 7 from the gas 0.56 eV (77%) too low, the 5 splittings on the surface 0.29 eV (31%) too low and the 3 recombinations 0.28 eV (22%) too high. In rev-vdW-DF2, 29 differences between them of over 0.2 eV (0.87 on average) were 58% off, and 86% had the right sign. So rev-vdW-DF2 missed our pass mark (0.2 eV and 25%, with differences under 50% off and 85% right in sign). RPBE met it. Trends between faces are barely tested. No measured case had a halogen, a precursor or a large ligand, or was on Mo or a silicide."], "members": [{"member": "C49-TiSi₂(021)", "note": "cyclo[CH(SiCl3)CHCHCHCH]* is taken as it lands from the gas, with no full bond from its Si to the slab. A form with one may be much lower, and may be the one in which it lands on another face. ", "rev-vdW-DF2": 1.35, "r²SCAN+rVV10": 1.52, "optB88-vdW": 1.41, "RPBE": 1.57}, {"member": "C54-TiSi₂(111)", "note": "cyclo[CH(SiCl3)CHCHCHCH]* is taken as it lands from the gas, with no full bond from its Si to the slab. A form with one may be much lower, and may be the one in which it lands on another face. (Cp)* moves an atom of the slab by 1.39 Å, so it doesn't simply lie on the face as that was cut. ", "rev-vdW-DF2": 1.11, "r²SCAN+rVV10": 1.25, "optB88-vdW": 1.25, "RPBE": 1.5}, {"member": "C54-TiSi₂(131)", "note": "cyclo[CH(SiCl3)CHCHCHCH]* is taken as it lands from the gas, with no full bond from its Si to the slab. A form with one may be much lower, and may be the one in which it lands on another face.", "rev-vdW-DF2": 0.34, "r²SCAN+rVV10": 0.56, "optB88-vdW": 0.31, "RPBE": 0.31}, {"member": "CoSi(100)", "note": "cyclo[CH(SiCl3)CHCHCHCH]* is taken as it lands from the gas, with no full bond from its Si to the slab. A form with one may be much lower, and may be the one in which it lands on another face.", "rev-vdW-DF2": 1.18, "r²SCAN+rVV10": 1.4, "optB88-vdW": 1.22, "RPBE": 1.5}, {"member": "CoSi₂(110)", "note": "cyclo[CH(SiCl3)CHCHCHCH]* is taken as it lands from the gas, with no full bond from its Si to the slab. A form with one may be much lower, and may be the one in which it lands on another face.", "rev-vdW-DF2": 1.66, "r²SCAN+rVV10": 1.98, "optB88-vdW": 1.59, "RPBE": 1.79}, {"member": "CoSi₂(111)", "note": "cyclo[CH(SiCl3)CHCHCHCH]* is taken as it lands from the gas, with no full bond from its Si to the slab. A form with one may be much lower, and may be the one in which it lands on another face.", "rev-vdW-DF2": 1.24, "r²SCAN+rVV10": 1.23, "optB88-vdW": 1.32, "RPBE": 1.77}, {"member": "CsCl-type RuSi(110)", "note": "cyclo[CH(SiCl3)CHCHCHCH]* is taken as it lands from the gas, with no full bond from its Si to the slab. A form with one may be much lower, and may be the one in which it lands on another face.", "rev-vdW-DF2": 1.72, "r²SCAN+rVV10": 1.98, "optB88-vdW": 1.69, "RPBE": 2.31}, {"member": "HfSi(210)", "note": "cyclo[CH(SiCl3)CHCHCHCH]* is taken as it lands from the gas, with no full bond from its Si to the slab. A form with one may be much lower, and may be the one in which it lands on another face.", "rev-vdW-DF2": 0.42, "r²SCAN+rVV10": 0.68, "optB88-vdW": 0.47, "RPBE": 0.63}, {"member": "IrSi(011)", "note": "cyclo[CH(SiCl3)CHCHCHCH]* is taken as it lands from the gas, with no full bond from its Si to the slab. A form with one may be much lower, and may be the one in which it lands on another face.", "rev-vdW-DF2": 1.64, "r²SCAN+rVV10": 2.0, "optB88-vdW": 1.51, "RPBE": 1.72}, {"member": "MnP-type RhSi(011)", "note": "cyclo[CH(SiCl3)CHCHCHCH]* is taken as it lands from the gas, with no full bond from its Si to the slab. A form with one may be much lower, and may be the one in which it lands on another face.", "rev-vdW-DF2": 1.63, "r²SCAN+rVV10": 1.97, "optB88-vdW": 1.54, "RPBE": 1.75}, {"member": "Mo₃Si(110)", "note": "cyclo[CH(SiCl3)CHCHCHCH]* is taken as it lands from the gas, with no full bond from its Si to the slab. A form with one may be much lower, and may be the one in which it lands on another face.", "rev-vdW-DF2": 0.46, "r²SCAN+rVV10": 0.6, "optB88-vdW": 0.5, "RPBE": 0.91}, {"member": "Mo₅Si₃(110)", "note": "cyclo[CH(SiCl3)CHCHCHCH]* is taken as it lands from the gas, with no full bond from its Si to the slab. A form with one may be much lower, and may be the one in which it lands on another face.", "rev-vdW-DF2": 1.83, "r²SCAN+rVV10": 2.16, "optB88-vdW": 1.85, "RPBE": 2.27}, {"member": "NbSi₂(10-12)", "note": "cyclo[CH(SiCl3)CHCHCHCH]* is taken as it lands from the gas, with no full bond from its Si to the slab. A form with one may be much lower, and may be the one in which it lands on another face.", "rev-vdW-DF2": 1.44, "r²SCAN+rVV10": 1.72, "optB88-vdW": 1.44, "RPBE": 1.84}, {"member": "NiSi(010)", "note": "cyclo[CH(SiCl3)CHCHCHCH]* is taken as it lands from the gas, with no full bond from its Si to the slab. A form with one may be much lower, and may be the one in which it lands on another face.", "rev-vdW-DF2": 1.77, "r²SCAN+rVV10": 2.04, "optB88-vdW": 1.77, "RPBE": 2.0}, {"member": "NiSi(111)", "note": "cyclo[CH(SiCl3)CHCHCHCH]* is taken as it lands from the gas, with no full bond from its Si to the slab. A form with one may be much lower, and may be the one in which it lands on another face.", "rev-vdW-DF2": 1.27, "r²SCAN+rVV10": 1.52, "optB88-vdW": 1.28, "RPBE": 1.46}, {"member": "NiSi₂(111)", "note": "cyclo[CH(SiCl3)CHCHCHCH]* is taken as it lands from the gas, with no full bond from its Si to the slab. A form with one may be much lower, and may be the one in which it lands on another face.", "rev-vdW-DF2": 1.43, "r²SCAN+rVV10": 1.58, "optB88-vdW": 1.43, "RPBE": 1.56}, {"member": "PtSi(011)", "note": "On the lowest proposed path DFT couldn't converge this step's saddle, so the barrier is only an estimate, which may be too high or too low. cyclo[CH(SiCl3)CHCHCHCH]* is taken as it lands from the gas, with no full bond from its Si to the slab. A form with one may be much lower, and may be the one in which it lands on another face.", "r²SCAN+rVV10": 2.35, "optB88-vdW": 2.13, "RPBE": 2.38}, {"member": "ScSi(010)", "note": "In DFT a rough band between a minimum of the reactants and one of the products showed no saddle above both, so the top is the highest minimum on it. cyclo[CH(SiCl3)CHCHCHCH]* is taken as it lands from the gas, with no full bond from its Si to the slab. A form with one may be much lower, and may be the one in which it lands on another face.", "rev-vdW-DF2": 0.0, "r²SCAN+rVV10": 0.02, "optB88-vdW": 0.0, "RPBE": 0.0}, {"member": "TaSi₂(10-12)", "note": "cyclo[CH(SiCl3)CHCHCHCH]* is taken as it lands from the gas, with no full bond from its Si to the slab. A form with one may be much lower, and may be the one in which it lands on another face.", "rev-vdW-DF2": 1.59, "r²SCAN+rVV10": 1.77, "optB88-vdW": 1.55, "RPBE": 1.68}, {"member": "TiSi(210)", "note": "cyclo[CH(SiCl3)CHCHCHCH]* is taken as it lands from the gas, with no full bond from its Si to the slab. A form with one may be much lower, and may be the one in which it lands on another face.", "rev-vdW-DF2": 0.64, "r²SCAN+rVV10": 0.92, "optB88-vdW": 0.73, "RPBE": 1.15}, {"member": "Ti₅Si₃(0001)", "note": "On the lowest proposed path DFT couldn't converge this step's saddle, so the barrier is only an estimate, which may be too high or too low. Further bonds part past its top. cyclo[CH(SiCl3)CHCHCHCH]* is taken as it lands from the gas, with no full bond from its Si to the slab. A form with one may be much lower, and may be the one in which it lands on another face. cyclo[CH(SiCl3)CHCHCHCH]* has no spin in r²SCAN+rVV10, which would make the slab a stronger magnet. Its energy includes rev-vdW-DF2's change with spin less the clean slab's, of -0.01 eV. cyclo[CH(SiCl3)CHCHCHCH]* had the program's warning on its electronic state: unconfirmed state. (Cp)* has no spin in r²SCAN+rVV10, which would make the slab a stronger magnet. Its energy includes rev-vdW-DF2's change with spin less the clean slab's, of -0.02 eV. (Cp)* had the program's warning on its electronic state: unconfirmed state. SiCl3* has no spin in r²SCAN+rVV10, which would make the slab a stronger magnet. Its energy includes rev-vdW-DF2's change with spin less the clean slab's, of -0.01 eV. SiCl3* had the program's warning on its electronic state: unconfirmed state. The top has no spin in r²SCAN+rVV10, which would make the slab a stronger magnet. Its energy includes rev-vdW-DF2's change with spin less the clean slab's, of -0.04 eV. The top had the program's warning on its electronic state: unconfirmed state.", "rev-vdW-DF2": 0.42, "r²SCAN+rVV10": 0.66, "optB88-vdW": 0.32, "RPBE": 0.74}, {"member": "ZrSi₂(021)", "note": "cyclo[CH(SiCl3)CHCHCHCH]* is taken as it lands from the gas, with no full bond from its Si to the slab. A form with one may be much lower, and may be the one in which it lands on another face.", "rev-vdW-DF2": 1.61, "r²SCAN+rVV10": 2.06, "optB88-vdW": 1.58, "RPBE": 1.81}, {"member": "hexagonal MoSi₂(10-11)", "note": "cyclo[CH(SiCl3)CHCHCHCH]* is taken as it lands from the gas, with no full bond from its Si to the slab. A form with one may be much lower, and may be the one in which it lands on another face.", "rev-vdW-DF2": 1.85, "r²SCAN+rVV10": 2.24, "optB88-vdW": 1.82, "RPBE": 2.14}, {"member": "tetragonal MoSi₂(110)", "note": "cyclo[CH(SiCl3)CHCHCHCH]* is taken as it lands from the gas, with no full bond from its Si to the slab. A form with one may be much lower, and may be the one in which it lands on another face. ", "rev-vdW-DF2": 0.59, "r²SCAN+rVV10": 0.99, "optB88-vdW": 0.51, "RPBE": 1.09}, {"member": "tetragonal MoSi₂(112)", "note": "The saddle's mode hardly changes the reacting Si–C distance, so it's mainly another motion, such as a turn, a slide or an approach to the slab. cyclo[CH(SiCl3)CHCHCHCH]* is taken as it lands from the gas, with no full bond from its Si to the slab. A form with one may be much lower, and may be the one in which it lands on another face. (Cp)* moves an atom of the slab by 1.29 Å, so it doesn't simply lie on the face as that was cut.", "rev-vdW-DF2": 1.64, "r²SCAN+rVV10": 1.82, "optB88-vdW": 1.62, "RPBE": 1.63}, {"member": "δ-Ni₂Si(100)", "note": "cyclo[CH(SiCl3)CHCHCHCH]* is taken as it lands from the gas, with no full bond from its Si to the slab. A form with one may be much lower, and may be the one in which it lands on another face.", "rev-vdW-DF2": 1.2, "r²SCAN+rVV10": 1.42, "optB88-vdW": 1.24, "RPBE": 1.67}]}]}